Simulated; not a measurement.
{"formula": "Sr2CaO3", "space_group": "P-3m1", "property": "point defect", "of": {"defect": "interstitial H"}, "method": {"name": "DD-RSH-CAM supercell at one k-point, with the atoms held where r²SCAN left them after a search in PBEsol, and corrected for its size", "program": "VASP 6.6.1, with our DFT code for the band gap and the permittivities, and pydefect 0.10.1 for the correction", "known_error": "Hydrogen's levels were 0.13 eV from measured ones on average in eight semiconductors, though in wide gaps it came out deep where a shallow state is also seen."}, "notes": ["Charges from +1 to −1 were calculated, in a supercell of 54 atoms whose images lie 10.7 Å apart. There, at one mean-value k-point, away from Γ, VASP relaxed twelve defect structures with PBEsol, and then, with r²SCAN, the best at each charge that the defect held. A relaxation stops, often at its first step in the second functional, once it is predicted to gain under 4 meV more in the first or 8 meV in the second, and that gain is counted. One that runs out of steps may have up to 50 meV left. The size correction (after Kumagai and Oba) uses a static permittivity of 16.2 to 16.4 by axis.", "VASP then ran DD-RSH-CAM on four of the defect's structures and on the perfect cell, with the atoms held. Those are the states that were stable in r²SCAN or might become so, and the hybrid hasn't tested any other charge. The valence-band top is the perfect cell's highest level, moved by r²SCAN's step from its k-point to the true top, and the gap of 6.5 eV is DD-RSH-CAM's by our DFT code. DD-RSH-CAM's share of exact exchange falls from 100% at short range to 28% at long range, which is the inverse of the crystal's electronic permittivity, and is half way between at 0.3 Å.", "Only its likeliest places were calculated, so a lower one may have been missed. Only the nearest neighbours are listed, so longer bonds may be left out.", "In our tests on nine oxides of Zn, Cd or main-group metals, DD-RSH-CAM's gap was always wider than the measured one, by 0.7 eV on average. So this gap may be too wide, and levels may lie nearer one edge or both than is given.", "The remaining notes are on the crystal's structure and ground state.", "The gap in r²SCAN is typically 20 to 30% too narrow, by our tests."], "values": {"host_band_gap_eV": 6.49, "stable_charges": [1, -1], "transition_levels": [{"charges": "+1/-1", "above_valence_band_eV": 4.74, "below_conduction_band_eV": 1.75}]}, "structure": {"cell": {"a": 3.561, "c": 8.746}, "sites": [["Sr", "2d", "1/3", "2/3", 0.327], ["Ca", "1a", 0, 0, 0], ["O", "1b", 0, 0, 0.5], ["O", "2d", "1/3", "2/3", 0.8459]], "relaxed_in": "r²SCAN", "starting_structure": "a calculated one from the Open Quantum Materials Database"}, "ground_state": {"method": "r²SCAN", "program": "our DFT code", "energy_above_hull_meV_per_atom": 25, "magnetic_order": "none"}, "notes_on_the_results": {"notes": ["As the Fermi level rises through the gap, the defect's charge goes from +1 to −1. (+1/−1) lies 4.74 eV above the valence-band top and 1.75 eV below the conduction-band bottom. It takes more than one electron at once (negative U), and there the charge 0 lies 1.43 eV higher.", "Counting from the valence-band top, the study from r²SCAN's energies, in HSE06's gap of 4.9 eV, has (+1/−1) at 3.47 eV. That puts (+1/−1) 1.40 eV below HSE06's conduction-band bottom.", "At a charge of +1, it has 1 O at 0.96 Å. At a charge of −1, it has 1 Ca at 2.05 Å, 3 Sr at 2.16 Å and 4 O at 2.42 to 2.49 Å."]}, "run_times": {"this_property": ["Our DFT code, r²SCAN DFPT permittivity and Born charges with their ground state (6 atoms, 144 k-points, further k-points of its own for the field's response): 14 s on 4 vCPUs (AMD EPYC).", "Our DFT code, RPA@r²SCAN dielectric matrix at one q-point with its ground state (6 atoms, 9 k-points, 862 empty bands, 150 eV screening cutoff): 11 s on 4 vCPUs (Intel Xeon).", "Our DFT code, DD-RSH-CAM single point (6 atoms, 81 k-points): 13 s on 16 vCPUs (AMD EPYC).", "Our DFT code, DD-RSH-CAM's screened stand-in single point with band energies (6 atoms, 81 k-points, bands at 1 k-point): 17 s on 16 vCPUs (AMD EPYC).", "Our DFT code, r²SCAN single point (6 atoms, 144 k-points): 5 s on 4 vCPUs (AMD EPYC).", "Our DFT code, HSE06 single point with band energies (6 atoms, 81 k-points, bands at 1 k-point): 13 s on 16 vCPUs (AMD EPYC).", "Our DFT code, r²SCAN single point with band energies (6 atoms, 243 k-points, bands at 4 k-points): 5 s on 4 vCPUs (AMD EPYC).", "Our DFT code, r²SCAN DFPT Γ-point phonons, permittivity and Born charges with their ground state (6 atoms, 144 k-points, further k-points of its own for the field's response): 26 s on 4 vCPUs (AMD EPYC).", "pydefect, finite-size charge corrections, 17 runs: 2 to 3 s each on 4 vCPUs, summing to 39 s.", "Its runs, timed or not, include those on the perfect crystal, and the semilocal search for the defect's structures."]}}